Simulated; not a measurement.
{"formula": "Pd5Au", "space_group": "C2/m", "property": "magnetic ordering temperature, exchange couplings and magnons", "method": {"name": "r²SCAN linear response, with a classical Monte Carlo", "program": "The DFT code and UppASD 6.0.2"}, "notes": ["The spins are turned slightly, with all the electrons free to relax, and the energy is mapped on E = −Σ J e·e over pairs of unit vectors, so a positive J favours parallel spins.", "The Curie–Weiss temperature is much rougher than an ordering temperature, and can have the wrong sign where couplings compete.", "A coupling's neighbours are the number of such pairs that an atom of its first site has, on average.", "An element's sites are numbered as they come in the structure.", "The values leave out spin–orbit coupling."], "caution": "Some of these results are doubtful; see the notes after them.", "structure": {"cell": {"a": 4.832, "b": 8.381, "c": 4.83, "beta": 109.33}, "sites": [["Pd", "2a", 0, 0, 0], ["Pd", "4g", 0, 0.3318, 0], ["Pd", "4h", 0, 0.1664, 0.5], ["Au", "2d", 0, 0.5, 0.5]], "relaxed_in": "r²SCAN", "starting_structure": "a calculated one from the Alexandria database"}, "values": {"curie_temperature_K": 256, "mean_field_temperature_K": 319, "curie_weiss_temperature_K": 317, "model_keeps_the_order": true, "magnon_bandwidth_meV": 684, "spin_wave_stiffness_meV_Å2": 687, "exchange_stiffness_pJ_per_m": 5.1, "mean_spins_with_what_they_induce_μB": {"Pd1": 0.36, "Pd2": 0.36, "Pd3": 0.31}, "chief_couplings": [{"pair": "Pd2–Pd2", "distance_Å": 2.78, "neighbours": 2, "J_meV": 7.1}, {"pair": "Pd2–Pd2", "distance_Å": 2.82, "neighbours": 1, "J_meV": 8.4}, {"pair": "Pd1–Pd2", "distance_Å": 2.78, "neighbours": 2, "J_meV": 6.6}, {"pair": "Pd1–Pd2", "distance_Å": 2.8, "neighbours": 4, "J_meV": 8.0}, {"pair": "Pd1–Pd3", "distance_Å": 2.79, "neighbours": 4, "J_meV": 7.6}, {"pair": "Pd2–Pd3", "distance_Å": 2.79, "neighbours": 4, "J_meV": 6.5}, {"pair": "Pd3–Pd3", "distance_Å": 2.79, "neighbours": 3, "J_meV": 5.5}]}, "ground_state": {"method": "r²SCAN", "program": "dft", "energy_above_hull_meV_per_atom": 7, "magnetic_order": "ferromagnetic"}, "notes_on_the_results": {"notes": ["In this calculation it is a metal.", "All of one atom's couplings add up to: Pd1 +92.1, Pd2 +89.1, Pd3 +66.7 meV. The model fades them out between 12 and 24 Å, and each sum is of the faded ones, though the chief couplings are given whole. Couplings that aren't listed change these sums markedly.", "In the model this order is stable against every small turn, so no spiral, canting or other order lies lower.", "Moments this small change their size as they turn, which the model leaves out, so the temperatures may be wrong by a factor of two or more.", "The magnons are from linear spin-wave theory without anisotropy. The higher magnons would be broadened by the electrons' spin flips. The model holds these small moments at a fixed size, so its magnons may be far off.", "The response is on a k-mesh of 1,000 points, with a smearing of 0.1 eV.", "A metal's distant couplings converge slowly. In our test on 142 metals of up to 16 atoms, by the force theorem, a k-mesh 1.5 times as fine, with the couplings faded out by 36 Å, changed the mean-field temperature by a median 1%. It changed those stiffnesses and magnon speeds that we would give as values by a median 3%, and one in ten by over 14%, and it reversed the order's stability against small turns in 9 of the metals.", "The remaining notes are on the crystal's structure and ground state.", "DFT often gives a metal weak moments that the real one lacks, so this one's may not be real."]}, "run_times": {"this_property": ["r²SCAN single point (6 atoms, 180 k-points, spin-polarised, light settings): 14 s on 4 vCPUs (AMD EPYC).", "r²SCAN single point with exchange couplings (6 atoms, 10×10×10 k-mesh, spin-polarised): 6.5 min on 16 vCPUs (Intel Xeon).", "UppASD, classical Heisenberg Monte Carlo temperature scan with the model's ground state and spin waves (5 spins and 7,887 couplings per cell, supercells of some thousands of spins): 10 min on 4 vCPUs (AMD EPYC).", "Together these used 2.4 vCPU-hours."]}}